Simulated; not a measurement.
{"formula": "Ca3Mg2", "space_group": "P4/mbm", "property": "Bader charges", "method": {"name": "r²SCAN, with Bader's analysis of the density", "program": "our DFT code", "known_error": "In our tests on over 100 crystals, our DFT code's and VASP's mean charges of an element differed by 0.01 e in the median, and by about 0.3 e at most, in perchlorates, where our DFT code's match a calculation with all the electrons."}, "notes": ["Sites are numbered by element in the order of the structure's list, and are given only where an element's atoms differ by 0.05 e or more.", "A Bader charge is not an oxidation state: in a salt it's usually smaller, and in an alloy it also counts how the atoms share the space.", "Our own script averages the atoms' charges, and gives any maximum of the density on a bond between two like atoms of a non-metal or metalloid to those atoms.", "Electrons between the atoms, as in an electride, count as an atom's unless the density has a maximum there."], "values": {"mean_charges_e": {"Ca": 1.15, "Mg": -1.72}, "charges_of_unlike_sites_e": {"Ca1": 1.05, "Ca2": 1.2}, "mean_basin_volumes_Å3": {"Ca": 21.1, "Mg": 55.7}}, "structure": {"cell": {"a": 9.227, "c": 4.108}, "sites": [["Ca", "2a", 0, 0, 0], ["Ca", "4h", 0.1693, 0.6693, 0.5], ["Mg", "4g", 0.3764, 0.8764, 0]], "relaxed_in": "r²SCAN", "starting_structure": "a calculated one from the Alexandria database"}, "ground_state": {"method": "r²SCAN", "program": "our DFT code", "energy_above_hull_meV_per_atom": 51, "magnetic_order": "none"}, "run_times": {"this_property": ["Our DFT code, r²SCAN single point with Bader charges (10 atoms, 252 k-points): 18 s on 4 vCPUs (AMD EPYC)."]}}